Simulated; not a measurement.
{"formula": "LaAu3Ge", "space_group": "Cm", "property": "plasma frequency and Fermi velocity", "method": {"name": "r²SCAN", "program": "The DFT code and BoltzTraP2 26.3.1", "known_error": "In our tests on 28 metals, its plasma frequencies missed the measured ones by 13% in the median and were mostly too high, most of all in the magnets Fe and FeSn, at 1.7 and 2.6 times the measured."}, "notes": ["BoltzTraP2 interpolated the bands from 544 irreducible k-points. The sums over the Fermi surface are at 300 K, without spin–orbit coupling. The plasma frequency is Drude's, unscreened. All electrons are taken to have one mean free path λ, which isn't calculated. Correlations that make electrons heavier are left out."], "caution": "The crystal's structure or ground state is in some doubt; see the notes after the results.", "structure": {"cell": {"a": 6.564, "b": 6.557, "c": 6.027, "beta": 123.1}, "sites": [["La", "2a", 0, 0, 0], ["Au", "2a", 0.3724, 0, 0.7926], ["Au", "4b", 0.4962, 0.2218, 0.4816], ["Ge", "2a", 0.6748, 0, 0.2741]], "relaxed_in": "r²SCAN", "starting_structure": "a calculated one from the Alexandria database"}, "values": {"plasma_frequency_eV": 4.43, "rms_fermi_velocity_1e5_m_per_s": 6.27, "resistivity_times_mean_free_path_1e-16_ohm_m2": 17.2, "lowest_plasma_frequency_eV": 4.26, "highest_plasma_frequency_eV": 4.69, "resistivity_times_mean_free_path_along_best_axis_1e-16_ohm_m2": 16.4, "resistivity_times_mean_free_path_along_worst_axis_1e-16_ohm_m2": 18.7}, "ground_state": {"method": "r²SCAN", "program": "dft", "energy_above_hull_meV_per_atom": 34, "magnetic_order": "none"}, "notes_on_the_results": {"notes": ["The plasma frequency is 4.69 eV along [101], 4.34 at 6° from [10−1] and 4.26 along b, with a root mean square of 4.43. On their own k-mesh, these sums have 0.42 states per eV and atom at the Fermi level.", "The resistivity times λ is 16.4 × 10⁻¹⁶ Ω m² at 14° from the normal to the bc plane, 16.8 along b and 18.7 at 14° from c, with a harmonic mean of 17.2.", "The remaining notes are on the crystal's structure and ground state.", "The crystal's relaxation moved far from the starting structure."]}, "run_times": {"this_property": ["r²SCAN single point with band energies (5 atoms, 384 k-points, bands at 227 k-points): 40 s on 4 vCPUs (AMD EPYC).", "r²SCAN single point with band energies, 2 runs (5 atoms, 384 k-points): 14 s (bands at 320 k-points) and 18 s (bands at 544 k-points) on 16 vCPUs (AMD EPYC).", "BoltzTraP2, band interpolation and Boltzmann transport, 2 runs (5 atoms, 4 bands): 7 s (227 irreducible k-points) and 7 s (544 irreducible k-points) on 4 vCPUs (Intel Xeon).", "Together these used 12 vCPU-minutes."]}}